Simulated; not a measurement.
{"material": "amorphous SiO₂/largely crystalline HfO₂ with an oxide layer of 75% Sc and 25% Sm", "family": "dipole layers between amorphous silica and largely crystalline hafnia", "design": {"dopant": "Sm", "codopant": "Sc", "share": 75}, "added_cations_1e14_per_cm2": {"Sc": 5.44, "Sm": 1.81}, "method": "Learned potentials made this structure. NEP89 quenched the two films, and PET-MAD relaxed them, and then, with every mass set to 25 u, melted the middle of the stack at 5000 K, held it at 3200 K for 4.5 ps, cooled it to 1400 K in 9 ps and then to 100 K, and relaxed it. r²SCAN in our DFT code at 500 eV (PAW, Γ point, dipole correction) then relaxed it for up to 12 steps, towards 0.12 eV/Å. Atoms tagged 0 stayed where the potentials put them, and those tagged 2 moved as one body. The undoped stacks' and crystalline oxides' values were calculated beforehand in our DFT code, with the same PAW files. A threshold shift is the vacuum step of a blank, which is the same stack with a layer of HfO₂, less this stack's. The learned potential is poor for open 4f shells, so it melted Y in place of Sm, and only the DFT relaxation tells the two apart. There Sm is trivalent, with its 4f electrons held in the core, so their levels are left out of the gap.", "check_against_measurements": "This method missed its check: for six elements, differences between mean shifts were 0.32 V off, where 0.25 was allowed and predicting no change gives 0.44. That supports a large change's direction, and not its size. The other quantities are unchecked. Measured with Sc alone, in other stacks: −0.05 V for a whole film of its oxide, with fixed charge taken out (Adachi et al., ECS Transactions 11(4), 157, 2007). No measured shift was compared for Sm.", "limits": "There is no silicon channel, gate metal or fixed charge, and the layer was put at the interface by hand. The potentials have no explicit long-range electrostatics. PET-MAD's energies favour large dipoles more than r²SCAN's do, so it probably exaggerates differences between layers. The slab's free faces can set its gap. The melt's height is fixed by an assumed volume for each oxide, which the added thickness mostly repeats.", "note": "This is one small glass. Its step scatters from glass to glass by 0.6 to 1.2 V, depending on the layer, so only the mean of many is a prediction. A state's shares are as our DFT code divides it among the atoms, and another division would give other shares.", "caution": "Some of these results are doubtful; see the notes after them.", "zero_of_the_shifts": "The blank only adds HfO₂ to HfO₂, which should shift nothing, yet its vacuum step lies 0.26 ± 0.05 V from that of the stack with no layer, for an unknown cause. So the zero of these shifts is unsure by about that much, and those from the blank were mostly more negative than the measured ones. This layer's mean shift is negative from the blank and positive from the stack with no layer, so the calculation doesn't show which way it moves a threshold.", "threshold_shift_of_all_cells_V": {"mean": -0.193, "standard_error": 0.064, "cells": 128, "mean_from_the_stack_with_no_layer": 0.072}, "r2SCAN": {"vacuum_step_hafnia_less_silica_eV": -1.252, "slab_gap_eV": 4.262, "highest_filled_state_shares": {"Si": 0.0, "O": 0.96, "Hf": 0.04, "Sc": 0.0, "Sm": 0.0}, "lowest_empty_state_shares": {"Si": 0.0, "O": 0.39, "Hf": 0.26, "Sc": 0.34, "Sm": 0.01}, "threshold_shift_V": -0.348, "largest_force_left_eV_per_angstrom": 0.11, "dopants": {"Sc": {"effective_coordination_number": 4.78, "oxygen_bond_angstrom": 2.071, "share_of_its_oxygens_on_Si": 0.13, "share_of_its_oxygens_on_Hf": 0.78}, "Sm": {"effective_coordination_number": 6.08, "oxygen_bond_angstrom": 2.349, "share_of_its_oxygens_on_Si": 0.21, "share_of_its_oxygens_on_Hf": 0.86}}, "Si_O_Si_bridges": 44, "oxygens_on_one_Si": 8, "O_O_bonds": 0}, "structure_from_the_learned_potentials": {"cell_angstrom": [10.5, 10.5, 29.0], "elements": "Si Si Si Si O Si O O O O O O O O Si O Si O O O O Si Si O Si O Si Si O Si O Si O O Si O O Si Si O Si O O O Si O Si O O O O O O O O Si O O O Si O O O O O O Si O O O Si O O O O Hf Hf Hf O O Hf O Hf O Hf O O Hf O O Hf Hf O O Hf Hf O O Hf Hf O O O O Hf O O Hf O Hf O O Hf O O O O O O O Hf O O O O Hf Hf O O O O O Hf Hf O O O O O O O O Hf Hf O Sc O Sc O Sm O O O O Sc O Sc O O O Sc Sm O Sc", "tags": "10110101010010101001100110010000001010010001110011011111001011010101111012222222211112211112212111111122111221212121221211121121221112221212222211111111111111111111", "positions_angstrom": [[5.368, 1.102, 11.107], [0.029, 0.477, 6.318], [2.928, 1.032, 12.699], [1.998, 2.172, 10.052], [0.359, 4.674, 5.679], [9.583, 2.635, 11.054], [9.82, 3.483, 7.701], [9.301, 1.159, 11.665], [0.684, 6.24, 7.889], [6.822, 0.656, 11.544], [0.181, 1.954, 5.667], [3.672, 9.9, 7.97], [0.058, 7.612, 9.958], [10.15, 7.222, 5.69], [4.552, 3.726, 9.637], [7.643, 7.976, 5.768], [10.342, 6.143, 9.314], [6.54, 6.491, 7.566], [8.519, 3.264, 5.398], [4.709, 10.376, 10.267], [1.171, 8.611, 12.083], [5.299, 6.483, 8.578], [2.772, 0.63, 7.369], [1.675, 8.218, 17.557], [8.252, 10.432, 11.407], [7.267, 3.893, 7.62], [9.726, 9.904, 8.839], [4.456, 6.497, 13.482], [4.418, 3.445, 8.069], [9.18, 8.419, 6.194], [9.658, 9.838, 5.519], [4.358, 3.107, 6.499], [4.987, 6.878, 5.487], [2.139, 1.494, 8.597], [10.464, 5.108, 12.283], [1.559, 10.446, 6.527], [4.52, 1.289, 12.491], [0.732, 6.16, 6.259], [6.57, 6.749, 5.978], [5.154, 7.966, 9.251], [3.713, 6.039, 6.15], [9.44, 8.628, 7.814], [3.912, 6.239, 7.754], [5.432, 2.537, 10.329], [4.072, 9.183, 9.373], [3.536, 7.734, 12.967], [8.556, 4.02, 8.575], [9.779, 0.637, 7.763], [7.693, 1.974, 15.759], [1.346, 4.94, 13.132], [2.232, 6.563, 5.757], [0.485, 2.611, 10.253], [5.244, 5.236, 9.693], [8.31, 9.166, 12.4], [8.478, 3.142, 9.942], [1.183, 8.657, 10.464], [7.074, 5.351, 5.327], [8.817, 5.601, 8.898], [9.664, 3.666, 12.296], [9.993, 3.36, 6.09], [0.29, 5.294, 10.647], [2.297, 1.059, 11.216], [3.708, 4.437, 5.802], [0.589, 9.972, 9.716], [3.584, 1.677, 6.41], [4.413, 0.562, 16.238], [7.146, 3.866, 5.996], [3.031, 3.449, 10.229], [2.73, 8.512, 10.011], [8.469, 9.985, 9.847], [2.195, 8.601, 13.342], [5.812, 2.971, 5.765], [4.131, 8.23, 19.265], [0.746, 6.806, 23.62], [7.75, 6.806, 23.613], [4.249, 0.187, 22.142], [5.999, 2.852, 23.243], [7.749, 0.189, 22.144], [5.999, 4.322, 21.85], [9.501, 6.851, 21.657], [9.498, 2.851, 23.249], [2.691, 3.121, 17.836], [2.587, 7.032, 16.22], [9.319, 0.726, 18.128], [3.044, 4.13, 13.881], [6.0, 6.85, 21.657], [9.5, 4.322, 21.859], [4.486, 9.861, 17.874], [7.743, 8.269, 19.844], [2.556, 0.339, 18.087], [0.659, 9.923, 18.196], [7.75, 5.437, 22.14], [7.745, 3.999, 23.67], [6.215, 0.614, 18.008], [0.749, 5.439, 22.145], [6.003, 1.934, 19.598], [6.024, 5.962, 17.764], [4.368, 0.459, 19.883], [0.872, 4.271, 17.67], [2.569, 1.851, 19.544], [2.646, 10.167, 13.539], [9.426, 3.372, 17.872], [2.496, 1.603, 21.66], [2.498, 9.575, 21.859], [9.546, 2.089, 19.631], [0.535, 0.323, 16.328], [0.834, 3.048, 19.524], [0.747, 0.189, 22.146], [6.001, 1.599, 21.66], [5.941, 7.13, 19.503], [2.495, 6.853, 21.662], [0.73, 5.782, 19.877], [4.249, 5.438, 22.141], [4.359, 5.756, 20.011], [4.251, 6.804, 23.615], [4.26, 3.013, 19.864], [9.498, 9.574, 21.854], [4.25, 3.997, 23.668], [0.7, 8.352, 19.8], [6.0, 9.571, 21.853], [7.801, 9.794, 18.523], [4.253, 8.218, 16.39], [7.747, 3.051, 19.797], [0.748, 1.557, 23.62], [0.722, 0.552, 19.959], [9.524, 7.121, 19.556], [2.499, 2.851, 23.246], [7.707, 0.504, 20.1], [7.747, 9.248, 23.67], [0.746, 9.249, 23.671], [9.286, 6.001, 17.855], [4.116, 3.182, 15.339], [2.344, 7.139, 19.529], [2.498, 8.102, 23.247], [4.25, 9.246, 23.669], [0.749, 3.999, 23.673], [6.304, 8.593, 17.784], [7.749, 1.556, 23.619], [2.758, 5.811, 17.947], [4.248, 1.555, 23.614], [2.499, 4.324, 21.856], [9.498, 1.602, 21.663], [5.999, 8.1, 23.243], [9.498, 8.1, 23.243], [1.52, 8.03, 14.706], [7.74, 4.536, 18.365], [9.449, 6.232, 12.908], [5.789, 2.082, 16.193], [3.733, 5.939, 14.898], [2.441, 1.555, 15.982], [9.444, 8.662, 17.886], [0.934, 5.759, 16.207], [7.691, 5.75, 19.976], [7.976, 7.604, 15.332], [6.072, 7.324, 16.159], [4.3, 5.097, 12.668], [4.288, 4.437, 18.417], [0.744, 3.05, 16.1], [5.949, 6.969, 13.863], [5.962, 3.289, 17.89], [7.956, 7.471, 13.315], [9.935, 7.314, 16.17], [2.333, 2.201, 13.638], [9.559, 1.872, 16.343]]}, "structure_after_r2SCAN": {"cell_angstrom": [10.5, 10.5, 29.0], "elements": "Si Si Si Si O Si O O O O O O O O Si O Si O O O O Si Si O Si O Si Si O Si O Si O O Si O O Si Si O Si O O O Si O Si O O O O O O O O Si O O O Si O O O O O O Si O O O Si O O O O Hf Hf Hf O O Hf O Hf O Hf O O Hf O O Hf Hf O O Hf Hf O O Hf Hf O O O O Hf O O Hf O Hf O O Hf O O O O O O O Hf O O O O Hf Hf O O O O O Hf Hf O O O O O O O O Hf Hf O Sc O Sc O Sm O O O O Sc O Sc O O O Sc Sm O Sc", "tags": "10110101010010101001100110010000001010010001110011011111001011010101111012222222211112211112212111111122111221212121221211121121221112221212222211111111111111111111", "positions_angstrom": [[5.437, 1.123, 11.053], [0.029, 0.477, 6.318], [2.993, 1.234, 12.582], [2.022, 2.229, 10.012], [0.359, 4.674, 5.679], [9.634, 2.715, 11.049], [9.82, 3.483, 7.701], [9.38, 1.241, 11.668], [0.684, 6.24, 7.889], [6.89, 0.728, 11.526], [0.181, 1.954, 5.667], [3.672, 9.9, 7.97], [0.079, 7.638, 9.961], [10.15, 7.222, 5.69], [4.586, 3.744, 9.62], [7.643, 7.976, 5.768], [10.338, 6.173, 9.294], [6.54, 6.491, 7.566], [8.519, 3.264, 5.398], [4.78, 10.373, 10.247], [1.174, 8.837, 12.026], [5.299, 6.483, 8.578], [2.772, 0.63, 7.369], [1.746, 8.58, 17.363], [8.327, 10.53, 11.405], [7.267, 3.893, 7.62], [9.726, 9.904, 8.839], [4.487, 6.817, 13.301], [4.418, 3.445, 8.069], [9.18, 8.419, 6.194], [9.658, 9.838, 5.519], [4.358, 3.107, 6.499], [4.987, 6.878, 5.487], [2.139, 1.494, 8.597], [10.492, 5.211, 12.221], [1.559, 10.446, 6.527], [4.591, 1.355, 12.422], [0.732, 6.16, 6.259], [6.57, 6.749, 5.978], [5.172, 7.967, 9.249], [3.713, 6.039, 6.15], [9.44, 8.628, 7.814], [3.912, 6.239, 7.754], [5.481, 2.547, 10.264], [4.099, 9.193, 9.368], [3.584, 8.083, 12.829], [8.556, 4.02, 8.575], [9.779, 0.637, 7.763], [7.791, 2.188, 15.479], [1.387, 5.163, 13.033], [2.232, 6.563, 5.757], [0.522, 2.686, 10.231], [5.288, 5.238, 9.677], [8.435, 9.297, 12.412], [8.493, 3.169, 9.957], [1.209, 8.705, 10.417], [7.074, 5.351, 5.327], [8.817, 5.601, 8.898], [9.727, 3.75, 12.288], [9.993, 3.36, 6.09], [0.315, 5.312, 10.589], [2.354, 1.084, 11.123], [3.708, 4.437, 5.802], [0.624, 9.993, 9.639], [3.584, 1.677, 6.41], [4.583, 0.88, 15.994], [7.146, 3.866, 5.996], [3.07, 3.49, 10.228], [2.757, 8.517, 9.995], [8.498, 10.026, 9.862], [2.231, 8.896, 13.242], [5.812, 2.971, 5.765], [4.242, 8.691, 19.048], [0.871, 7.36, 23.383], [7.875, 7.36, 23.376], [4.374, 0.741, 21.905], [6.123, 3.406, 23.006], [7.874, 0.743, 21.907], [6.124, 4.876, 21.613], [9.626, 7.405, 21.42], [9.623, 3.406, 23.012], [2.808, 3.518, 17.562], [2.723, 7.376, 16.08], [9.458, 1.136, 17.922], [3.141, 4.43, 13.69], [6.125, 7.404, 21.42], [9.624, 4.877, 21.622], [4.614, 10.29, 17.69], [7.84, 8.779, 19.655], [2.656, 0.722, 17.862], [0.76, 10.33, 18.023], [7.874, 5.991, 21.903], [7.87, 4.554, 23.433], [6.323, 1.06, 17.805], [0.874, 5.993, 21.908], [6.129, 2.429, 19.354], [6.134, 6.393, 17.54], [4.476, 0.959, 19.64], [0.94, 4.605, 17.351], [2.679, 2.319, 19.284], [2.624, 10.462, 13.526], [9.495, 3.748, 17.563], [2.62, 2.157, 21.423], [2.623, 10.129, 21.622], [9.646, 2.56, 19.377], [0.566, 0.572, 16.084], [0.931, 3.534, 19.254], [0.872, 0.744, 21.909], [6.126, 2.154, 21.423], [6.059, 7.594, 19.281], [2.62, 7.408, 21.425], [0.844, 6.305, 19.715], [4.374, 5.992, 21.904], [4.511, 6.231, 19.779], [4.375, 7.358, 23.378], [4.372, 3.492, 19.618], [9.623, 10.128, 21.617], [4.374, 4.551, 23.431], [0.81, 8.859, 19.6], [6.124, 10.126, 21.616], [7.909, 10.252, 18.321], [4.341, 8.594, 16.191], [7.867, 3.567, 19.557], [0.873, 2.111, 23.384], [0.85, 1.06, 19.729], [9.628, 7.58, 19.323], [2.624, 3.405, 23.009], [7.843, 1.033, 19.858], [7.872, 9.802, 23.433], [0.87, 9.803, 23.434], [9.468, 6.388, 17.664], [4.266, 3.49, 15.068], [2.433, 7.604, 19.308], [2.622, 8.656, 23.01], [4.374, 9.8, 23.432], [0.874, 4.554, 23.436], [6.42, 9.031, 17.562], [7.874, 2.111, 23.382], [2.878, 6.22, 17.768], [4.373, 2.109, 23.378], [2.624, 4.878, 21.62], [9.623, 2.157, 21.426], [6.124, 8.654, 23.006], [9.623, 8.655, 23.006], [1.581, 8.317, 14.59], [7.867, 5.0, 18.114], [9.467, 6.339, 12.793], [5.92, 2.418, 15.962], [3.794, 6.253, 14.713], [2.524, 1.793, 15.702], [9.526, 9.077, 17.704], [1.076, 6.083, 15.968], [7.813, 6.262, 19.725], [8.026, 7.835, 15.128], [6.163, 7.729, 15.974], [4.326, 5.444, 12.451], [4.411, 4.877, 18.178], [0.823, 3.352, 15.818], [5.978, 7.276, 13.669], [6.093, 3.724, 17.624], [7.969, 7.575, 13.159], [10.097, 7.773, 15.895], [2.433, 2.515, 13.364], [9.641, 2.164, 16.078]]}, "notes_on_the_results": {"known_limit": "Where our DFT code holds a lanthanide's 4f shell in the core, it uses pslibrary's PAW files with an added f projector. That projector was set by agreement with VASP, so a repeat in VASP isn't wholly independent. "}, "run_times": ["melt and quench of 2 cells with the learned potential PET-MAD, 64 runs (164 atoms): 2,531 to 5,647 s each on 4 vCPUs (AMD EPYC, Intel Xeon).", "r²SCAN relaxation in our DFT code, 128 runs (164 atoms): 131 to 772 s each on 16 vCPUs (AMD EPYC, Intel Xeon).", "HSE06 single point in our DFT code, 4 runs (164 atoms): 539 to 1,003 s each on 16 vCPUs (AMD EPYC, Intel Xeon)."]}